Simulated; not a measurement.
{"formula": "Sr2NiPd4As3", "space_group": "P-4m2", "property": "plasma frequency and Fermi velocity", "method": {"name": "r²SCAN", "program": "The DFT code and BoltzTraP2 26.3.1", "known_error": "In our tests on 28 metals, its plasma frequencies missed the measured ones by 13% in the median and were mostly too high, most of all in the magnets Fe and FeSn, at 1.7 and 2.6 times the measured."}, "notes": ["BoltzTraP2 interpolated the bands from 156 irreducible k-points. The sums over the Fermi surface are at 300 K, without spin–orbit coupling. The plasma frequency is Drude's, unscreened. All electrons are taken to have one mean free path λ, which isn't calculated. Correlations that make electrons heavier are left out.", "These are the figures of the magnetic order that is given, and can change much with that order.", "The remaining notes are on the crystal's structure and ground state.", "r²SCAN can give a metal moments that are too large, or that the real one lacks, and can choose the wrong order."], "caution": "The crystal's structure or ground state is in some doubt; see the notes after the results.", "values": {"plasma_frequency_eV": 3.35, "rms_fermi_velocity_1e5_m_per_s": 3.83, "resistivity_times_mean_free_path_1e-16_ohm_m2": 18.0, "lowest_plasma_frequency_eV": 2.26, "highest_plasma_frequency_eV": 3.77, "resistivity_times_mean_free_path_along_best_axis_1e-16_ohm_m2": 14.7, "resistivity_times_mean_free_path_along_worst_axis_1e-16_ohm_m2": 33.4}, "structure": {"cell": {"a": 4.384, "c": 10.047}, "sites": [["Sr", "2g", 0, 0.5, 0.2453], ["Ni", "1a", 0, 0, 0], ["Pd", "1c", 0.5, 0.5, 0.5], ["Pd", "1d", 0, 0, 0.5], ["Pd", "2g", 0, 0.5, 0.8816], ["As", "1b", 0.5, 0.5, 0], ["As", "2g", 0, 0.5, 0.6327]], "relaxed_in": "r²SCAN", "starting_structure": "a calculated one from the Alexandria database"}, "ground_state": {"method": "r²SCAN", "program": "dft", "energy_above_hull_meV_per_atom": 100, "magnetic_order": "antiferromagnetic", "kind_of_order_is_decided_in_this_method": false}, "notes_on_the_results": {"notes": ["The plasma frequency is 3.77 eV in the ab plane and 2.26 along c, with a root mean square of 3.35. On their own k-mesh, these sums have 0.56 states per eV and atom at the Fermi level.", "The resistivity times λ is 14.7 × 10⁻¹⁶ Ω m² in the ab plane and 33.4 along c, with a harmonic mean of 18.0.", "The remaining notes are on the crystal's structure and ground state.", "The magnetic order is undecided, since the lowest states are too close to rank with confidence."]}, "run_times": {"this_property": ["r²SCAN single point with band energies, 5 runs (20 atoms, 256 k-points, spin-polarised): from 1.9 min (bands at 40 k-points) to 11 min (bands at 320 k-points) on 16 vCPUs (Intel Xeon), summing to 30 min.", "BoltzTraP2, band interpolation and Boltzmann transport, 3 runs (20 atoms, 28 bands): from 5 s (77 irreducible k-points) to 6 s (156 irreducible k-points) on 4 vCPUs (AMD EPYC), summing to 17 s.", "Together these used 8.1 vCPU-hours."]}}